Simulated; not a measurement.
{"formula": "BiIn2Te4", "space_group": "P4/nnc", "property": "spin–orbit splittings at the band edges", "method": {"name": "r²SCAN with spin–orbit coupling", "program": "dft", "known_error": "In our tests on 11 semiconductors with no atom heavier than tellurium, r²SCAN's split-off energies were typically 5% under the measured ones (in Carrier and Wei, arXiv:cond-mat/0403409), while its gaps are usually too narrow, and its spin splittings have had only one test against measurement (Sakano et al., arXiv:1205.3005)."}, "notes": ["The bands, and so the gap, were made self-consistent with spin–orbit coupling, with no atom moved.", "The crystal has an inversion, which with time reversal keeps every level twofold, so no band's spins are split.", "The ground state's gap with the coupling is from another run, whose band edges were sought in another way.", "Coordinates of k are in the reciprocal axes of the conventional cell.", "The remaining notes are on the crystal's structure and ground state.", "Without spin–orbit coupling, the gap in r²SCAN+rVV10 of a compound of Pb, Bi or Po can be far wider than the real one, as it is in PbTe and Bi₂Te₃.", "With spin–orbit coupling a gap in r²SCAN+rVV10 is usually too narrow, so it needn't be nearer the real one than the gap without."], "caution": "The crystal's structure or ground state is in some doubt; see the notes after the results.", "structure": {"origin_choice": 2, "cell": {"a": 8.384, "c": 14.371}, "sites": [["Bi", "4e", 0.25, 0.25, 0.1386], ["In", "4c", 0.25, 0.75, 0.75], ["In", "4d", 0.25, 0.75, 0], ["Te", "16k", 0.0588, 0.5751, 0.1258]], "relaxed_in": "r²SCAN+rVV10", "starting_structure": "a guess, made by putting other elements into another crystal's structure, and relaxing or resizing it with learned potentials"}, "values": {"r²SCAN_gap_without_the_coupling_eV": 1.23, "r²SCAN_gap_with_the_coupling_eV": 0.96, "valence_top_at": "near k = (0.5, 0.5, 0.25)", "conduction_bottom_at": "near k = (0.17, 0.17, 0.5)", "valence_spin_splitting_meV": 0, "valence_spin_splitting_coefficient_α_eV_Å": 0, "conduction_spin_splitting_meV": 0, "conduction_spin_splitting_coefficient_α_eV_Å": 0}, "ground_state": {"method": "r²SCAN+rVV10", "program": "dft", "energy_above_hull_meV_per_atom": 0, "magnetic_order": "none"}, "notes_on_the_results": {"notes": ["Without the coupling, neither edge is a threefold level that lies clear of the other bands, so no split-off energy is given.", "The remaining notes are on the crystal's structure and ground state.", "The ground state's band edges weren't searched for again with spin–orbit coupling, so its gap with that may be too wide."]}, "run_times": {"this_property": ["r²SCAN single point (28 atoms, 8 k-points): 25 s on 4 vCPUs (AMD EPYC).", "r²SCAN single point (28 atoms, 75 k-points): 19 s on 16 vCPUs (AMD EPYC).", "r²SCAN single point with band energies, 4 runs (28 atoms, 8 k-points): from 20 s (bands at 12 k-points) to 42 s (bands at 46 k-points) on 16 vCPUs (AMD EPYC), summing to 1.9 min.", "r²SCAN+SOC single point with band energies (28 atoms, 8 k-points, with a search for the band edges over many further k-points): 52 s on 16 vCPUs (AMD EPYC).", "Together these used 52 vCPU-minutes."]}}